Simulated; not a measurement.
{"series": "Loss of a proton from Ce(IV) with 1 × L-tartrate, at a net charge of q", "what_changes": "the net charge q, by protons", "about": "These values are gathered from the members' own records, and the series may have further members that aren't given here. A pair of members is compared in the methods that have both. The methods disagree on it if two put it in opposite orders, each by more than any stated margin, and it's otherwise too close to tell if one is within that margin. Signs are counted likewise. A percentage is null where the mean size is within the margin. Agreement between methods doesn't show that they're right.", "quantities": [{"quantity": "pKa, with 12 outer waters", "methods_and_checks": ["Single points in def2-TZVPD and SMD water, with any CCSD(T) in a local approximation (DLPNO) and near its basis limit, on B3LYP-D4's structures and vibrations of the lowest forms that a learned potential proposed, at 25 °C. Any CCSD(T) has ωB97M-V's outer waters. All methods share their arrangements, which scatter by about 6 kJ/mol a solute, so small differences between members may be chance. Against 183 pKa values of complexes and oxoacids that were measured, or follow from measured constants, ωB97M-V's values with 12 outer waters were 1.6 powers of ten off on average (26% of their mean size), with a mean error of −0.3. The other methods' average misses were: PBE0-D3(BJ) 2.2, r²SCAN-D4 2.6, CCSD(T) 2.1 (on 81). Between like-charged cases that differ only in the ion or the ligand, the 1548 changes were off by 55% of their measured mean size, and 90% of the 1221 of a power of ten or more had the right sign. Within one oxidation state, the 563 changes were off by 80% of their measured mean size, and 85% of the 362 of a power of ten or more had the right sign. The check of ωB97M-V, whose marks were 2 powers of ten, 50% and 85%, was missed. "], "members": [{"member": "q = +3", "note": "[Ce(C₄H₅O₆)(H₂O)₆]³⁺ ⇌ [Ce(C₄H₄O₆)(H₂O)₆]²⁺ + H⁺.", "ωB97M-V": -2.3, "PBE0-D3(BJ)": -4.6, "r²SCAN-D4": -5.0}, {"member": "q = +2", "note": "[Ce(C₄H₄O₆)(H₂O)₆]²⁺ ⇌ [Ce(C₄H₄O₆)(OH)(H₂O)₄]⁺ + H₂O + H⁺.", "ωB97M-V": -0.3, "PBE0-D3(BJ)": -0.1, "r²SCAN-D4": -0.1}], "agreement": {"margin": 0.5, "all methods": {"on_each_member's_sign": {"agree": 1, "disagree": 0, "too_close_to_tell": 1}, "on_each_pair's_order": {"agree": 1, "disagree": 0}}, "PBE0-D3(BJ) against ωB97M-V": {"on_each_member's_sign": {"agree": 1, "disagree": 0, "too_close_to_tell": 1}, "on_each_pair's_order": {"agree": 1, "disagree": 0}, "mean_difference": -1.05, "mean_absolute_difference_as_percent_of_the_mean_size": 96.2, "mean_absolute_difference_in_changes_between_members_as_percent_of_their_mean_size": 125.0}, "r²SCAN-D4 against ωB97M-V": {"on_each_member's_sign": {"agree": 1, "disagree": 0, "too_close_to_tell": 1}, "on_each_pair's_order": {"agree": 1, "disagree": 0}, "mean_difference": -1.25, "mean_absolute_difference_as_percent_of_the_mean_size": 111.5, "mean_absolute_difference_in_changes_between_members_as_percent_of_their_mean_size": 145.0}}}, {"quantity": "pKa, with no outer waters", "methods_and_checks": ["Single points in def2-TZVPD and SMD water, with any CCSD(T) in a local approximation (DLPNO) and near its basis limit, on B3LYP-D4's structures and vibrations of the lowest forms that a learned potential proposed, at 25 °C. Each species' form was chosen by ωB97M-V, allowing for outer waters, and so needn't be its lowest without them, or in another method. Against 184 pKa values of complexes and oxoacids that were measured, or follow from measured constants, ωB97M-V's values with no outer waters were 3.7 powers of ten off on average (61% of their mean size), with a mean error of −1.6. The other methods' average misses were: PBE0-D3(BJ) 3.7, r²SCAN-D4 3.6, LC-ωPBE-D3(BJ) 3.8, CCSD(T) 4.3 (on 98). Between like-charged cases that differ only in the ion or the ligand, the 1583 changes were off by 91% of their measured mean size, and 87% of the 1256 of a power of ten or more had the right sign. Within one oxidation state, the 564 changes were off by 118% of their measured mean size, and 85% of the 363 of a power of ten or more had the right sign. The check of ωB97M-V, whose marks were 2 powers of ten, 50% and 85%, was missed. "], "members": [{"member": "q = +3", "note": "[Ce(C₄H₅O₆)(H₂O)₆]³⁺ ⇌ [Ce(C₄H₄O₆)(H₂O)₆]²⁺ + H⁺.", "ωB97M-V": -5.4, "PBE0-D3(BJ)": -3.2, "r²SCAN-D4": -4.9, "LC-ωPBE-D3(BJ)": -2.9}, {"member": "q = +2", "note": "[Ce(C₄H₄O₆)(H₂O)₆]²⁺ ⇌ [Ce(C₄H₄O₆)(OH)(H₂O)₄]⁺ + H₂O + H⁺.", "ωB97M-V": -3.7, "PBE0-D3(BJ)": -0.7, "r²SCAN-D4": -1.1, "LC-ωPBE-D3(BJ)": -1.4}], "agreement": {"margin": 0.5, "all methods": {"on_each_member's_sign": {"agree": 2, "disagree": 0}, "on_each_pair's_order": {"agree": 1, "disagree": 0}}, "PBE0-D3(BJ) against ωB97M-V": {"on_each_member's_sign": {"agree": 2, "disagree": 0}, "on_each_pair's_order": {"agree": 1, "disagree": 0}, "mean_difference": 2.6, "mean_absolute_difference_as_percent_of_the_mean_size": 57.1, "mean_absolute_difference_in_changes_between_members_as_percent_of_their_mean_size": 47.1}, "r²SCAN-D4 against ωB97M-V": {"on_each_member's_sign": {"agree": 2, "disagree": 0}, "on_each_pair's_order": {"agree": 1, "disagree": 0}, "mean_difference": 1.55, "mean_absolute_difference_as_percent_of_the_mean_size": 34.1, "mean_absolute_difference_in_changes_between_members_as_percent_of_their_mean_size": 123.5}, "LC-ωPBE-D3(BJ) against ωB97M-V": {"on_each_member's_sign": {"agree": 2, "disagree": 0}, "on_each_pair's_order": {"agree": 1, "disagree": 0}, "mean_difference": 2.4, "mean_absolute_difference_as_percent_of_the_mean_size": 52.7, "mean_absolute_difference_in_changes_between_members_as_percent_of_their_mean_size": 11.8}}}]}